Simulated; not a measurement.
{"formula": "Ba4Ti3O10", "space_group": "Fmm2", "property": "point defect", "of": {"defect": "Fe on Ti's site", "site": ["Ti", "8c", 0, 0.1374, 0.4879]}, "method": {"name": "r²SCAN supercell at one k-point, searched from several starting structures in PBEsol, relaxed in VASP, given its energies by single points in our DFT code, corrected for its size, and set against HSE06's band edges", "program": "VASP 6.6.1 for the supercells' structures, with our DFT code for their energies, our DFT code for the band edges and the permittivity, and pydefect 0.10.1 for the correction", "known_error": "Twenty-nine levels of Ti to Cu, nearly all in tetrahedral semiconductors, were 0.2 eV from measured ones on average, but both in gaps of over 3.5 eV were 0.8 too high; formation energies were 0.5 eV off for Schottky and Frenkel pairs, nearly all in halides, and a like calculation of neutral oxygen vacancies was 0.8 eV off. All those tests but the oxygen vacancies' had VASP's energies for the supercells, and not our DFT code's. The cells weren't relaxed again in our DFT code, which would usually change the energies only slightly. A capture's relaxation and emission peak are more sensitive to that."}, "notes": ["The remaining notes are on the crystal's structure and ground state.", "The gap in r²SCAN is typically 20 to 30% too narrow, by our tests."], "caution": "Some of these results are doubtful; see the notes after them.", "values": {"host_band_gap_eV": 3.84, "stable_charges": null, "transition_levels": [{"charges": "+3/+2", "above_valence_band_eV": null, "below_conduction_band_eV": null}, {"charges": "+2/+1", "above_valence_band_eV": null, "below_conduction_band_eV": null}, {"charges": "+1/0", "above_valence_band_eV": 1.46, "below_conduction_band_eV": 2.38}, {"charges": "0/-1", "above_valence_band_eV": 1.67, "below_conduction_band_eV": 2.17}, {"charges": "-1/-2", "above_valence_band_eV": 3.15, "below_conduction_band_eV": 0.69}], "formation_energy_with_fermi_level_at_valence_band_top_eV": {"+4": -0.71, "+3": -1.07, "+2": null, "+1": -1.01, "0": 0.45, "-1": 2.12, "-2": 5.27}, "formation_energy_with_fermi_level_in_mid_gap_eV": 0.2, "growth_for_these_energies": {"favours_the_defect": "most", "chemical_potentials_from_elements_at_0_K_eV": {"Fe": -2.51, "Ti": -8.22}, "in_equilibrium_with": ["solid BaTiO₃ from the Materials Project", "solid Ba₂FeTiO₆ from our own calculations"]}, "unpaired_electrons": {"+3": null, "+2": null, "+1": 3, "0": 4, "-1": 5, "-2": 4}, "capture_of_a_carrier": {"charge_before": 0, "captures": "electron", "zero_phonon_line_eV": 2.17, "relaxation_energy_eV": 1.2, "mean_phonon_energy_meV": 70, "huang_rhys_factor": 17.1, "classical_barrier_to_nonradiative_capture_eV": 0.2, "emission_peak_if_radiative_eV": 0.97, "emission_width_at_300_K_eV": 0.73}}, "structure": {"cell": {"a": 5.701, "b": 29.168, "c": 5.722}, "sites": [["Ba", "8c", 0, 0.0677, 0], ["Ba", "8c", 0, 0.2016, 0.0016], ["Ti", "4a", 0, 0, 0.4855], ["Ti", "8c", 0, 0.1374, 0.4879], ["O", "8c", 0, 0.068, 0.5158], ["O", "8c", 0, 0.2036, 0.5152], ["O", "8d", 0.244, 0, 0.2691], ["O", "16e", 0.2446, 0.1369, 0.2669]], "relaxed_in": "r²SCAN", "starting_structure": "a calculated one from the Materials Project"}, "ground_state": {"method": "r²SCAN", "program": "our DFT code", "energy_above_hull_meV_per_atom": 3, "magnetic_order": "none"}, "notes_on_the_results": {"notes": ["Charges from +4 to −4 were calculated, in a supercell of 85 atoms whose images lie 9.0 Å apart. There, at one mean-value k-point, away from Γ, VASP relaxed 46 defect structures with PBEsol, and then, with r²SCAN, the best at each charge that the defect held. A relaxation stops, often at its first step in the second functional, once it is predicted to gain under 4 meV more in the first or 8 meV in the second, and that gain is counted. One that runs out of steps may have up to 50 meV left. The size correction (after Kumagai and Oba) uses a static permittivity of 29 to 44 by axis. Of two sites it is on the one that is lowest at a charge of −2, by 0.05 eV in PBEsol. Its other charges were started only there, and on another site its levels may differ.", "Aligned by the mean electrostatic potential, HSE06's valence-band top lies 0.72 eV below r²SCAN's, and its conduction-band bottom 0.43 eV above r²SCAN's, whose gap is 2.69 eV with the supercell's settings. Unless it is said below, a deep level stays put while those edges move, so its depth changes by that edge's shift.", "The formation energies and levels are from single points in our DFT code with r²SCAN, at the same k-point, on the structures that VASP relaxed: the perfect cell's and the defect's at charges of +4, +3, +2, +1, 0, −1 and −2. The elements' energies are our DFT code's too, as the chemical potentials are. The structures, the spins, the orbitals that decide which states count and the relaxation that follows a capture are VASP's. So are r²SCAN's own gap and band edges above, and the energy by which the perfect crystal traps a carrier, which therefore compares only roughly with the energies here.", "At a charge of −2, with four unpaired electrons and 88% of the atoms' spin on one Fe, it has 6 O at 2.01 to 2.14 Å, where Ti had 6 O at 1.88 to 2.16 Å. At a charge of −1, with five unpaired electrons and 83% of the atoms' spin on one Fe, it has 6 O at 1.98 to 2.11 Å, where Ti had 6 O at 1.88 to 2.16 Å. At a charge of 0, with four unpaired electrons and 85% of the atoms' spin on one Fe, it has 6 O at 1.81 to 2.18 Å, where Ti had 6 O at 1.88 to 2.16 Å. At a charge of +1, with three unpaired electrons and 85% of the atoms' spin on one Fe, it has 6 O at 1.80 to 2.09 Å, where Ti had 6 O at 1.88 to 2.16 Å. At a charge of +3, with one unpaired electron and 64% of the atoms' spin on one Fe, it has 6 O at 1.77 to 1.93 Å, where Ti had 6 O at 1.88 to 2.16 Å, and lies 0.5 Å off the site, and two O have formed a bond of 1.49 Å.", "These energies put the crystal 3 meV per atom above its competing phases of other formulas, which is within the functional's error, so it is taken as level with them, which narrows the chemical potentials' range or fixes them.", "At a charge of 0 the defect can capture an electron from the conduction-band bottom, which frees 2.17 eV. The atoms then move, by 2.1 amu^½ Å in mass-weighted distance, and give 1.20 eV to phonons, so the emission peaks at 0.97 eV. Of that relaxation, 0.32 eV is the correction for the cell's size, mostly for the ions' polarisation beyond it. The motion and its forces are only those within the cell. By the forces that set off that motion, the phonons' mean energy is 70 meV, and so the Huang–Rhys factor is 17. That makes the band 0.68 eV wide at half its height in the cold, and 0.73 eV at 300 K. The two states' parabolas cross 0.20 eV up, which is the classical barrier to capture without light. Any error in HSE06's gap passes into these energies. Stiff modes rule the phonons' mean energy, so the Huang–Rhys factor is a lower bound. This isn't the light of a transition within Fe's own d or f shells, which wasn't calculated. The electron is taken from its band's edge, though by this method it first traps itself in this crystal, by 0.37 eV, which would lower the zero-phonon line by as much. In our tests in GaN, this method's emission peaks were 0.15 to 0.9 eV too low.", "At a charge of −3 at least one starting structure didn't settle, or rearranged the whole cell, and is left out. Where Fe has a partly filled d or f shell, its levels are less sure, since r²SCAN misplaces such a shell. At a charge of +2 a state with four unpaired electrons lay lowest in PBEsol, but had some of its charge in a band. So the one that was kept, with no unpaired electrons, may be an excited state, and that charge more stable than it seems. At a charge of +4 a state with two unpaired electrons lay lowest in PBEsol, but had some of its charge in a band. So the one that was kept, with no unpaired electrons, may be an excited state, and that charge more stable than it seems. At a charge of +3 a state with five unpaired electrons lay lowest in PBEsol, but had some of its charge in a band. So the one that was kept, with one unpaired electron, may be an excited state, and that charge more stable than it seems.", "The closed shell at a charge of +2 came out unstable beside a stable open one, from whose structure it wasn't started. So a lower form or spin of it may have been missed, and its energy and levels aren't settled.", "These numbers aren't settled, and are only for information. The charges that came out stable are +3, +1, 0, −1 and −2. With the Fermi level at the valence-band top, the formation energy came out at −0.11 eV at a charge of +2. Counted from the valence-band top, the runs put the level (+3/+1) at 0.03 eV.", "O₂ is taken as no richer than at 1000 K and 1 bar, and all else is at 0 K. With the Fermi level less than 1.01 eV above the valence-band top, or less than 1.72 eV below the conduction-band bottom, its energy is below zero, so it would form until it had pushed the Fermi level back.", "The charge 0 is stable by only 0.11 eV, which is within this method's error, so it may not be stable at all. Its structure at a charge of +2 isn't described here, and may differ by bonds that are broken or made. Only the nearest neighbours are listed, so longer bonds may be left out. In such a compound of Ti, HSE06's gap may be too wide as well as too narrow, and the levels' depths err with it. The edges' error also passes into the formation energies of charged states, and of those with a shallow or localised carrier."]}, "run_times": {"this_property": ["Our DFT code, r²SCAN single point, 9 runs: from 17 s (17 atoms, 40 k-points) to 2.1 min (85 atoms, 1 k-point, spin-polarised, charged cell) on 4 vCPUs, summing to 8.9 min.", "Our DFT code, HSE06 single point with band energies (17 atoms, 49 k-points, bands at 4 k-points): 2.2 min on 16 vCPUs (AMD EPYC).", "Our DFT code, r²SCAN single point with band energies (17 atoms, 81 k-points, bands at 4 k-points): 24 s on 4 vCPUs (AMD EPYC).", "Our DFT code, r²SCAN DFPT Γ-point phonons, permittivity and Born charges with their ground state (17 atoms, 60 k-points, further k-points of its own for the field's response): 45 s on 16 vCPUs (AMD EPYC).", "pydefect, finite-size charge corrections, 51 runs: 2 to 4 s each on 4 vCPUs, summing to 2.4 min.", "Its runs, timed or not, include those on the perfect crystal, and any on an element, but not those behind its hull of competing phases."]}}